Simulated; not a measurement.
{"material": "amorphous Zr₅₆La₃₄Y₁₀ oxide", "family": "amorphous high-κ oxides", "design": {"base": "Zr", "second": "Y", "second_percent": 10, "third": "La", "third_percent": 34, "fourth": null, "fourth_percent": 0, "nitrogen": 0}, "nominal_atomic_percent": {"La": 12.23, "O": 64.03, "Y": 3.6, "Zr": 20.14}, "method": "One cell of this glass, which learned potentials quenched from the melt and DFT then relaxed. One cell's values scatter about the glass's. Springs kept the hot anions from pairing. So fast a quench leaves more disorder than a real glass has, and the composition may really crystallise or unmix. VASP then calculated the cells in r²SCAN+rVV10 at one k-point, without spin. A cell counts as relaxed if no force is over 0.15 eV/Å. A learned potential proposes how the ions follow a strain or a field, and directions in which it slides are pinned. That can leave one cell's modulus a fifth too high. The moduli are Voigt's averages, an upper bound. Neighbours are counted within 1.32 times the cation's usual distance to its three nearest anions, and their means are over the cations. The mean bond length averages each kind of bond's median. The formation energy is from the elements' crystals and molecules, whose runs had their own cutoff and k-meshes, with no correction. The electrons' responses are plain r²SCAN's. The spectrum is of independent electrons on a finer mesh, with the empty bands raised by HSE06's shift. Tauc's line is fitted where α is 30,000 to 200,000 per cm, and no gap is given where it ends well below the cells' lowest transitions. The index is at 633 nm, from ε∞ in a finite field, with that spectrum's dispersion.", "check_against_measurements": {"summary": "Against measurements on dense films and bulk glasses of oxides and oxynitrides, this method's mean error, and its root-mean-square error in a change, were: density 1% low and 5% (45 cases); Young's modulus 18% low and 21% (29 cases); index 1% high and 3% (34 cases); dielectric constant κ 3% low and 37% (76 cases); Tauc gap 13% low and 23% (31 cases, and 1 with no value). Over amorphous materials of all sorts, they were 1% high and 2% for 50 bond lengths, and 1% high and 13% for 53 coordination numbers. No formation energy or thermal conductivity was compared.", "properties": {"density": {"bar": "met", "least_change_taken_as_resolved": "12%"}, "Young's modulus": {"bar": "missed, with an error in a change of 21% (23% among films), against a bar of 11% and 64% for predicting no change", "least_change_taken_as_resolved": "26%"}, "refractive index": {"bar": "missed, with an error in a change of 4.1% among films, against a bar of 3.5% and 19% for predicting no change", "least_change_taken_as_resolved": "7%"}, "dielectric constant κ": {"bar": "missed, with an error in a change of 37% (45% among films), against a bar of 15% and 90% for predicting no change", "least_change_taken_as_resolved": "57%"}, "Tauc gap": {"bar": "missed, with an error in a change of 23%, against a bar of 9% and 39% for predicting no change", "least_change_taken_as_resolved": "26%"}, "mean bond length": {"bar": "missed, with an error in a change of 2.7% among films, against a bar of 2% and 22% for predicting no change", "least_change_taken_as_resolved": "4%"}, "mean coordination number": {"bar": "missed, with an error in a change of 13% (15% among films), against a bar of 10% and 69% for predicting no change", "least_change_taken_as_resolved": "17%"}}}, "known_limit": "In the comparison with measurements, five of nine films with much La or Zr had a calculated κ of 1.6 to 1.8 times the measured one, though two of LaLuO₃ had a third too little. So a rise in κ that comes from adding either may not be real.", "atoms_in_the_cell": {"La": 13, "O": 66, "Y": 3, "Zr": 21}, "density_g_per_cm3": 5.688, "youngs_modulus_gpa": 112.123, "mean_coordination": 6.405, "mean_bond_length_angstrom": 2.271, "formation_energy_ev_per_atom": -3.745, "bulk_modulus_gpa": 99.46, "shear_modulus_gpa": 42.726, "failures": [], "structure_from_the_learned_potential": {"cubic_cell_side_angstrom": 11.39, "positions_angstrom": {"La": [[7.9, 9.969, 11.09], [2.138, 1.811, 10.097], [7.129, 2.438, 9.599], [7.774, 1.964, 5.427], [0.62, 7.129, 7.662], [2.245, 5.637, 1.083], [2.361, 10.501, 7.11], [10.289, 0.721, 8.346], [5.473, 5.237, 6.724], [5.683, 2.652, 1.566], [11.314, 1.531, 4.369], [2.762, 7.711, 4.461], [8.395, 7.898, 7.907]], "O": [[4.748, 1.931, 3.519], [8.998, 0.79, 10.742], [7.629, 4.007, 6.44], [5.899, 6.136, 8.986], [10.145, 3.408, 3.387], [7.366, 5.107, 3.122], [9.0, 3.602, 8.997], [3.239, 5.179, 8.15], [3.479, 10.132, 2.633], [2.424, 11.36, 0.14], [3.872, 0.395, 8.643], [4.946, 6.59, 4.699], [6.467, 0.1, 9.634], [0.032, 8.307, 9.795], [8.64, 10.167, 8.642], [1.644, 5.901, 5.721], [1.302, 3.234, 5.145], [6.292, 7.013, 1.31], [0.533, 9.888, 3.502], [3.876, 3.555, 5.811], [4.196, 9.614, 5.26], [2.27, 1.152, 3.286], [3.779, 7.106, 2.3], [2.425, 8.514, 8.619], [9.966, 6.116, 2.751], [9.906, 6.138, 8.802], [3.851, 6.529, 10.679], [1.263, 8.804, 5.915], [11.381, 2.326, 9.723], [4.395, 4.364, 2.599], [7.44, 9.766, 5.986], [3.292, 0.76, 5.687], [0.233, 4.476, 7.957], [11.307, 0.753, 1.881], [6.042, 4.393, 11.067], [2.827, 3.921, 10.939], [5.936, 8.291, 10.51], [6.331, 11.273, 3.87], [1.04, 6.938, 2.965], [5.765, 10.55, 0.726], [10.266, 8.504, 6.815], [7.187, 6.893, 6.207], [8.732, 5.512, 0.116], [4.713, 1.784, 11.069], [2.33, 2.377, 7.825], [1.768, 4.147, 2.767], [6.856, 8.324, 3.816], [5.212, 3.256, 8.441], [9.355, 11.33, 4.704], [9.815, 8.392, 0.876], [10.11, 3.261, 0.539], [10.006, 2.578, 6.268], [8.304, 7.745, 10.206], [8.561, 10.926, 1.9], [1.016, 11.013, 9.161], [7.963, 2.532, 1.837], [0.194, 5.634, 11.115], [3.679, 9.383, 10.547], [10.014, 5.736, 5.685], [9.63, 8.65, 3.936], [1.087, 9.161, 0.986], [5.918, 0.936, 6.503], [5.815, 9.204, 7.938], [4.422, 7.392, 7.005], [8.117, 1.263, 7.693], [0.196, 11.343, 6.342]], "Y": [[8.466, 6.737, 4.343], [0.196, 5.095, 4.091], [4.703, 8.624, 1.0]], "Zr": [[6.979, 10.9, 7.684], [3.038, 3.043, 3.89], [4.484, 7.875, 9.031], [4.701, 11.264, 10.569], [4.289, 4.687, 9.849], [6.862, 6.388, 10.882], [9.047, 4.425, 1.964], [10.147, 7.074, 10.763], [10.597, 4.09, 10.11], [11.053, 8.291, 2.416], [1.66, 10.978, 1.996], [1.944, 4.153, 6.921], [5.47, 6.026, 2.888], [1.593, 9.526, 10.333], [4.236, 1.866, 7.158], [10.848, 9.72, 5.379], [4.299, 11.352, 4.065], [9.556, 4.337, 7.077], [5.801, 8.433, 5.792], [7.929, 10.146, 3.713], [9.504, 1.298, 1.167]]}}, "structure_relaxed_by_dft": {"cubic_cell_side_angstrom": 11.377, "positions_angstrom": {"La": [[7.887, 9.973, 11.079], [2.09, 1.814, 10.118], [7.137, 2.419, 9.645], [7.725, 1.912, 5.316], [0.592, 7.115, 7.648], [2.245, 5.62, 1.098], [2.343, 10.503, 7.1], [10.258, 0.71, 8.341], [5.477, 5.226, 6.724], [5.664, 2.635, 1.585], [11.316, 1.529, 4.356], [2.767, 7.683, 4.49], [8.383, 7.902, 7.923]], "O": [[4.816, 1.974, 3.612], [8.988, 0.799, 10.717], [7.601, 3.997, 6.3], [5.889, 6.122, 8.979], [10.127, 3.369, 3.353], [7.34, 5.084, 3.112], [8.942, 3.648, 8.95], [3.235, 5.178, 8.166], [3.52, 10.151, 2.644], [2.454, 11.334, 0.136], [3.875, 0.374, 8.618], [4.962, 6.576, 4.706], [6.451, 0.089, 9.612], [0.024, 8.31, 9.793], [8.63, 10.176, 8.615], [1.647, 5.888, 5.725], [1.308, 3.231, 5.156], [6.28, 7.019, 1.317], [0.54, 9.9, 3.499], [3.876, 3.567, 5.831], [4.203, 9.616, 5.271], [2.332, 1.171, 3.252], [3.764, 7.102, 2.324], [2.421, 8.502, 8.615], [9.949, 6.088, 2.743], [9.908, 6.155, 8.826], [3.882, 6.495, 10.696], [1.249, 8.795, 5.906], [11.333, 2.347, 9.691], [4.373, 4.354, 2.592], [7.441, 9.772, 5.96], [3.251, 0.787, 5.683], [0.207, 4.472, 7.929], [11.338, 0.764, 1.853], [6.049, 4.375, 11.072], [2.829, 3.9, 10.949], [5.928, 8.29, 10.501], [6.366, 11.294, 3.839], [1.037, 6.919, 2.982], [5.754, 10.551, 0.729], [10.232, 8.477, 6.782], [7.192, 6.886, 6.216], [8.714, 5.511, 0.108], [4.726, 1.797, 11.041], [2.344, 2.384, 7.858], [1.754, 4.119, 2.764], [6.851, 8.307, 3.808], [5.244, 3.241, 8.427], [9.345, 11.336, 4.667], [9.809, 8.406, 0.894], [10.05, 3.257, 0.499], [9.979, 2.546, 6.213], [8.289, 7.751, 10.224], [8.568, 10.914, 1.881], [1.002, 11.016, 9.16], [7.937, 2.503, 1.843], [0.189, 5.627, 11.132], [3.678, 9.357, 10.537], [10.01, 5.709, 5.669], [9.625, 8.625, 3.938], [1.121, 9.128, 0.995], [5.86, 0.884, 6.428], [5.845, 9.149, 7.919], [4.395, 7.386, 6.984], [8.058, 1.281, 7.66], [0.179, 11.336, 6.34]], "Y": [[8.458, 6.703, 4.35], [0.194, 5.077, 4.083], [4.688, 8.624, 1.018]], "Zr": [[6.956, 10.902, 7.656], [3.053, 3.046, 3.904], [4.477, 7.859, 9.015], [4.677, 11.252, 10.557], [4.292, 4.654, 9.856], [6.838, 6.392, 10.876], [9.023, 4.413, 1.945], [10.135, 7.079, 10.771], [10.555, 4.13, 10.066], [11.056, 8.29, 2.419], [1.693, 10.959, 2.001], [1.94, 4.155, 6.933], [5.459, 6.013, 2.884], [1.59, 9.512, 10.322], [4.236, 1.869, 7.166], [10.831, 9.71, 5.373], [4.33, 11.364, 4.097], [9.501, 4.283, 7.012], [5.805, 8.42, 5.793], [7.934, 10.122, 3.69], [9.512, 1.3, 1.166]]}}, "run_times": ["melt and quench on the learned potential PET-MAD-S 1.6 (with VASP's single points, to correct its pressure), 6 runs (100 to 103 atoms): 6,894 to 12,131 s each on 4 vCPUs (AMD EPYC, Intel Xeon).", "r²SCAN+rVV10 relaxation in VASP, 6 runs (100 to 103 atoms): 515 to 2,996 s each on 16 vCPUs (AMD EPYC, Intel Xeon).", "r²SCAN response to a field in VASP, 4 runs (100 to 103 atoms): 3,515 to 6,155 s each on 16 vCPUs (AMD EPYC).", "r²SCAN+rVV10 force constants in VASP, 4 runs (100 to 103 atoms): 738 to 1,758 s each on 16 vCPUs (AMD EPYC, Intel Xeon).", "r²SCAN+rVV10 elastic constants in VASP, 6 runs (100 to 103 atoms): 1,311 to 3,487 s each on 16 vCPUs (AMD EPYC).", "HSE06 levels in VASP, 4 runs (100 to 103 atoms): 334 to 609 s each on 16 vCPUs (AMD EPYC).", "r²SCAN optical spectrum in VASP, 4 runs (100 to 103 atoms): 817 to 1,560 s each on 16 vCPUs (AMD EPYC, Intel Xeon)."]}